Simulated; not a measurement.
{"formula": "ZrCu5", "space_group": "F-43m", "property": "phonon-limited electrical resistivity", "method": {"name": "Harmonic phonons and their coupling to the electrons by linear response in r²SCAN, without spin–orbit coupling, and then the Boltzmann equation, whose result our own script scales to the converged plasma energy", "program": "dft", "known_error": "In our tests it gave 0.35 to 1.6 times the measured resistivities of 37 compounds, and typically 0.85 times."}, "notes": ["The mesh of phonons stands for a supercell 12 Å wide. The electrons' smearing of 0.4 eV, with which the phonons were calculated, can hide a weak charge-density wave. For the sums over the Fermi surface, the phonons and their coupling were interpolated onto a much denser mesh.", "The wire is a square one along an edge of the cubic cell, whose walls scatter every electron diffusely. Wires in other directions may differ: in our two tests on cubic metals, they gave up to 7% more in NiAl, and about twice as much in ReO₃.", "In our tests on 20 superconductors, λ in r²SCAN was typically 1.5 times the value inferred from experiment."], "caution": "Some of these results are doubtful; see the notes after them.", "structure": {"cell": {"a": 6.824}, "sites": [["Zr", "4a", 0, 0, 0], ["Cu", "4c", 0.25, 0.25, 0.25], ["Cu", "16e", 0.6241, 0.6241, 0.6241]], "relaxed_in": "r²SCAN", "starting_structure": "a calculated one from the Materials Project"}, "values": {"resistivity_300K_microohm_cm": 33, "resistivity_rise_300K_percent_per_K": 0.36, "resistivity_77K_microohm_cm": 5.3, "resistivity_of_8nm_wire_along_best_of_three_axes_300K_microohm_cm": 45, "current_weighted_mean_free_path_300K_nm": 3.7, "drude_lifetime_300K_fs": 8.5, "electronic_thermal_conductivity_by_wiedemann_franz_300K_W_per_m_K": 23, "plasma_energy_eV": 4.2, "root_mean_square_fermi_speed_1e6_m_per_s": 0.39, "states_of_both_spins_at_fermi_level_per_eV_per_atom": 0.6, "electron_phonon_coupling_lambda": 0.47, "transport_electron_phonon_coupling": 0.47, "phonon_energy_below_which_half_of_the_transport_coupling_lies_meV": 16, "phonon_energy_below_which_half_of_the_resistivity_at_77K_lies_meV": 14}, "ground_state": {"method": "r²SCAN", "program": "dft", "energy_above_hull_meV_per_atom": 1, "magnetic_order": "none"}, "notes_on_the_results": {"notes": ["In μΩ cm, the resistivity is 1207 times the transport coupling, λ_tr, over the square of the plasma energy in eV, times 0.96 for how fully 300 K excites the phonons, and times 1.06 for the rest: the current favours the states that scatter least, and the bands change within kT of the Fermi level. The rise with temperature and the value at 77 K are by Ziman's formula, which at 77 K lay 10 to 80% above the full Boltzmann equation in our tests.", "The mean free path isn't scaled to the converged plasma energy, and its convergence with the mesh for the Fermi surface wasn't checked. With an eighth of the points on the mesh for the Fermi surface, the resistivity comes out within 1%, and the wire's differs by under 1%. The full mesh's density of states is within 3% of the converged one. The phonons' own mesh wasn't refined. At q = (0.5, 0.5, 0.5) in the reciprocal axes of the cell that is given, where a distortion would double the primitive cell, the phonons are merely interpolated, so an instability there could be missed."]}, "run_times": {"this_property": ["r²SCAN single point, 2 runs (6 atoms): 4 s (5×5×5 k-mesh) and 9 s (10×10×10 k-mesh) on 4 vCPUs (AMD EPYC).", "r²SCAN relaxation (6 atoms, 8×8×8 k-mesh, 2 steps): 6 s on 4 vCPUs (AMD EPYC).", "r²SCAN DFPT electron–phonon coupling with its ground state, Boltzmann resistivity and Eliashberg equations (6 atoms, 432 k-points, 16-point q-mesh, 8,192-point fine k- and q-mesh): 35 min on 16 vCPUs (Intel Xeon).", "Together these used 9.3 vCPU-hours."]}}